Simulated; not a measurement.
{"formula": "HgCr2Se4", "space_group": "Fd-3m", "property": "sound speeds, the Debye temperature, and rough estimates of the thermal conductivity", "method": {"name": "Christoffel's equation for sound, starting from the crystal as relaxed in LDA", "program": "dft", "run_in": "LDA", "by_quantity": ["Debye temperature, longitudinal speed of sound, transverse speed of sound: LDA, from the elastic constants"], "in_general": "The elastic constants, from strained cells in the ground state's own method, give the speeds and the Debye temperature. Cahill's model gives the conductivity of a glass, and Slack's formula a rough one for the crystal, with no scattering calculated and the anharmonicity guessed from Poisson's ratio. In our test on 51 measured crystals, with r²SCAN's elastic constants, Slack's was typically off by a factor of 2.6, either way. The ground state's own program gives the stresses. Our own scripts fit the elastic constants to them, and apply the published formulas.", "caveats": ["The ground state's runs didn't search the filling of the open d or f shell, so a state of lower energy, perhaps with a gap, may have been missed."]}, "structure": {"origin_choice": 2, "cell": {"a": 10.571}, "sites": [["Hg", "8a", 0.125, 0.125, 0.125], ["Cr", "16d", 0.5, 0.5, 0.5], ["Se", "32e", 0.2661, 0.2661, 0.2661]], "relaxed_in": "LDA", "starting_structure": "a calculated one from the Materials Project"}, "values": {"longitudinal_sound_speed_of_a_polycrystal_in_km/s": 4.07, "shear_sound_speed_of_a_polycrystal_in_km/s": 1.89, "Debye_mean_of_the_sound_speeds_in_km/s": 2.12, "highest_sound_speed_in_any_direction_in_km/s": 4.22, "lowest_sound_speed_in_any_direction_in_km/s": 1.6, "acoustic_impedance_of_a_polycrystal_in_MRayl": 28.4, "Debye_temperature_from_the_elastic_constants_in_K": 229, "least_lattice_thermal_conductivity_at_300_K_by_Cahill's_model_in_W/(m_K)": 0.54, "lattice_thermal_conductivity_at_300_K_by_Slack's_formula_in_W/(m_K)": null}, "notes_on_the_results": {"notes": ["Sound, from the elastic constants by the DFT code's LDA: in a polycrystal 4.07 km/s lengthwise and 1.89 in shear, from a bulk modulus of 82.5 GPa, a shear modulus of 25.0 GPa and a density of 6.98 g/cm³. Its acoustic impedance is 28.4 MRayl.", "The three waves' speeds in km/s are 3.90, 2.12 and 2.12 along a. Over all directions they range from 1.60 to 4.22.", "Debye temperature: 229 K, from a mean speed of 2.12 km/s, which is over the single crystal's directions and weights the slowest waves most.", "Cahill's model gives 0.54 W/(m K) at 300 K for the conductivity that its lattice would have as a glass, which is roughly the least that it could have.", "In LDA it is a metal, whose electrons carry and scatter heat, so Slack's estimate is left out."]}, "run_times": {"this_calculation": ["LDA relaxation in a fixed cell for the elastic constants, 3 runs (14 atoms, 9×9×9 k-mesh, spin-polarised): from 22 s (2 steps) to 3.5 min (4 steps) on 16 vCPUs, summing to 5.6 min."]}}